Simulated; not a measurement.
{"formula": "PmTh2Pd", "space_group": "Cmcm", "property": "vacancy", "of": {"defect": "Pd vacancy", "charge": 0}, "method": {"name": "r²SCAN supercell, relaxed in a fixed cell", "program": "our DFT code", "known_error": "In 25 pure metals the vacancy's energy was 0.3 eV from the measured one on average and up to 1.1 eV off; no alloy or metallic compound was checked, and of magnetic compounds only two oxides, whose O vacancies were 0.3 and 0.9 eV too high."}, "notes": ["It is in a supercell of 48 atoms that repeats every 11.2 Å.", "The 4f electrons of Pm are held in the core, so their moments are left out, and their number can't change beside a vacancy.", "In the compound the chemical potential of Pd is at most its element's, and wherever it is lower, the vacancy costs less by as much.", "The values leave out spin–orbit coupling.", "The remaining notes are on the crystal's structure and ground state.", "Pm is calculated as trivalent, with its 4f electrons held in the core, so their moment and levels are left out. Its PAW file is pslibrary's, regenerated with an added f projector that was set by agreement with VASP.", "The ground state's values with spin–orbit coupling are our DFT code's without it, plus the changes that VASP finds in r²SCAN, since our DFT code can't add it with our PAW files that hold 4f electrons in the core."], "values": {"formation_energy_with_its_atom_put_in_its_element_eV": 2.35, "the_same_with_no_atom_moved_eV": 2.4, "element_as": "fcc Pd (space group Fm-3m, ferromagnetic in r²SCAN, unlike the real metal; the moments lower that metal by about 10 meV per Pd atom)", "change_of_net_moment_without_4f_moments_muB": 0.0}, "structure": {"cell": {"a": 3.744, "b": 11.933, "c": 10.335}, "sites": [["Pm", "4c", 0, 0.0825, 0.25], ["Th", "8f", 0, 0.3645, 0.0504], ["Pd", "4c", 0, 0.7884, 0.25]], "relaxed_in": "r²SCAN", "starting_structure": "a calculated one from the Alexandria database"}, "ground_state": {"method": "r²SCAN", "program": "our DFT code", "energy_above_hull_meV_per_atom": 36, "magnetic_order_without_4f_moments": "none"}, "notes_on_the_results": {"notes": ["Relaxing moves the nearest atoms: 4 Th by 0.06 Å inwards; 3 Pm by 0.01 Å outwards on average.", "A learned potential (PET-OMat) gave DFT its first guess, and found no other low minimum by pushing the atoms around this vacancy."]}, "run_times": {"this_property": ["The learned potential PET-OMat, relaxations of a supercell with a vacancy (47 atoms, 1 defect position): 21 s on 16 vCPUs (AMD EPYC).", "Our DFT code, r²SCAN relaxation in a fixed cell, 2 runs (16 k-points, 4 steps): 35 s (48 atoms) and 91 s (47 atoms) on 16 vCPUs.", "Our DFT code, r²SCAN single point, 5 runs: from 9 s (8 atoms, 750 k-points) to 4.1 min (47 atoms, 16 k-points, spin-polarised) on 16 vCPUs, summing to 8.4 min.", "Our DFT code, r²SCAN single point (8 atoms, 96 k-points): 26 s on 4 vCPUs (Intel Xeon).", "Together these used 2.9 vCPU-hours.", "Its runs, timed or not, include those on the perfect crystal, but not any shared ones behind its element's energy."]}}